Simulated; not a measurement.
{"formula": "BaZnO2", "space_group": "P3_121", "property": "barrier to an ion's migration", "of": {"ion": "Zn", "charge": 2, "mechanism": "vacancy", "path": "the easiest that leads in all three directions"}, "method": {"name": "r²SCAN in a supercell, on paths from nudged elastic bands in the learned potential PET-MAD", "program": "The DFT code, with UPET 0.3.1 and ASE 3.30 for the paths", "known_error": "For doubly charged ions in crystals without moments we have compared only four barriers with measurements, which plain r²SCAN missed by 0.1 to 0.3 eV, three of them too low; the highest of those barriers is about 2.7 eV."}, "notes": ["The barrier is the least energy, above the lowest form of one isolated vacancy, at which the hops that were found join into one network in three directions. The energy to make the vacancy, its binding to other defects, and zero-point motion are left out.", "The supercell has 72 atoms and repeats every 10.2 Å, with the crystal's lattice held. The vacancy is made by removing Zn²⁺, against a uniform background charge, so no polaron goes with it.", "The potential's own values and the size corrections come from structures that the learned potential PET-MAD relaxed and DFT didn't. The potential was trained on r²SCAN, and has no notion of charge.", "Each energy has its own size correction, for the strain between the defect and its periodic copies, which the potential finds in a cell of 216 atoms. By a sum over point charges, the charge's interaction with its copies makes the barrier too high by about 0.5 eV divided by the static permittivity, which wasn't calculated.", "The search follows a limited number of forms and hops, and can miss a lower path.", "Fixed settings of the search for hops, unless a run says otherwise: BFGS relaxes the defect's forms to 0.015 eV/Å or for 150 steps, whichever comes first. A band starts with 5 to 9 images between its ends, and has springs of 1 eV/Å² and the improved tangent. FIRE moves it to 0.3 eV/Å or for 25 steps, and then, with its top image climbing and looser limits for the others, to 0.04 eV/Å or for 80 steps. A band that passes a resting place is split there. A top image that hasn't settled is then moved on its own, by BFGS. A hop is given up if its ends relax to other places, if over 0.12 eV/Å is left on its top image, or if an atom jumps over 2.2 Å between images. In a larger cell BFGS relaxes each form and saddle to 0.01 eV/Å or for 110 steps, with a saddle kept from moving along its band. Any band still running 120 minutes into the search is stopped, and so is any relaxation at 180 minutes.", "Fixed settings of DFT's correction of a hop: it takes up to 10 quasi-Newton steps, which start from the potential's force constants and move no atom over 0.2 Å. They end once the next is predicted to change the energy by under 0.02 eV, or 0.06 after the last that is allowed, and that change is added. A saddle whose first forces reach 0.15 eV/Å (rms) is also tested by a step off it.", "The remaining notes are on the crystal's structure and ground state.", "The gap in r²SCAN is typically 20 to 30% too narrow, by our tests."], "values": {"barrier_in_all_three_directions_eV": 2.86, "hops_calculated_in_DFT": [{"between": "two Zn sites", "length_Å": 3.8, "saddle_above_the_lowest_form_eV": 2.86}], "neighbours_of_the_moving_ion": {"at_the_limiting_saddle": "3 O at 1.81 to 2.00 Å", "nearest_other_atom_there": "Ba at 2.85 Å", "nearest_O_there_had_they_not_moved": "1.14 to 2.74 Å", "nearest_O_when_it_is_on_its_lattice_site": "4 at 1.92 to 2.02 Å"}, "size_correction_in_the_barrier_eV": 0.06, "by_the_learned_potential_alone": {"barrier_in_all_three_directions_eV": 2.66, "energies_along_the_limiting_hop_without_size_correction_eV": [0.0, 0.22, 0.91, 2.04, 2.61, 2.48, 1.36, 0.26, 0.01], "limiting_hop_bows_by_Å": 0.5}}, "structure": {"cell": {"a": 5.881, "c": 6.729}, "sites": [["Ba", "3a", 0.346, 0, "1/3"], ["Zn", "3b", 0.4162, 0, "5/6"], ["O", "6c", 0.1272, 0.7036, 0.9593]], "relaxed_in": "r²SCAN", "starting_structure": "a measured one from the Crystallography Open Database"}, "ground_state": {"method": "r²SCAN", "program": "dft", "energy_above_hull_meV_per_atom": 0, "magnetic_order": "none"}, "notes_on_the_results": {"notes": ["On the potential's vacancy and saddle, r²SCAN found forces of 0.09 eV/Å (rms). Relaxing them in r²SCAN moved atoms by up to 0.30 Å. That took 1 step for the vacancy and 2 steps for the saddle.", "The easiest path, which crosses the crystal along c, takes 2.19 eV, by a calculation that rests partly on structures which only the potential relaxed.", "In the supercell the potential has 2.07 eV for the saddle that limits its own easiest path, and on the same structures, with no atom moved, a second potential, PET-OMat, has 1.86 eV."]}, "run_times": {"this_property": ["The learned potential PET-MAD, relaxations and nudged elastic bands for a vacancy's hops (71 atoms, at least 3 paths, minima and saddles relaxed again with 215 atoms): 2.4 min on 16 vCPUs (Intel Xeon).", "The learned potential PET-MAD, finite-difference Hessian to precondition DFT's steps, 2 runs (71 atoms): 61 to 62 s each on 4 vCPUs (AMD EPYC).", "r²SCAN single point, 5 runs (71 atoms, 1 k-point, charged cell): 32 to 36 s each on 4 vCPUs (AMD EPYC), summing to 2.8 min.", "Together these used 57 vCPU-minutes."]}}